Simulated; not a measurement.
{"formula": "Mg4In3Al", "space_group": "P4/mmm", "property": "plasma frequency and Fermi velocity", "method": {"name": "r²SCAN", "program": "The DFT code and BoltzTraP2 26.3.1", "known_error": "In our tests on 28 metals, its plasma frequencies missed the measured ones by 13% in the median and were mostly too high, most of all in the magnets Fe and FeSn, at 1.7 and 2.6 times the measured."}, "notes": ["BoltzTraP2 interpolated the bands from 1881 irreducible k-points. The sums over the Fermi surface are at 300 K, without spin–orbit coupling. The plasma frequency is Drude's, unscreened. All electrons are taken to have one mean free path λ, which isn't calculated. Correlations that make electrons heavier are left out."], "structure": {"cell": {"a": 3.659, "c": 13.12}, "sites": [["Mg", "2g", 0, 0, 0.1297], ["Mg", "2g", 0, 0, 0.3853], ["In", "1c", 0.5, 0.5, 0], ["In", "2h", 0.5, 0.5, 0.2599], ["Al", "1d", 0.5, 0.5, 0.5]], "relaxed_in": "r²SCAN", "starting_structure": "a calculated one from the Alexandria database"}, "values": {"plasma_frequency_eV": 8.92, "rms_fermi_velocity_1e5_m_per_s": 13.4, "resistivity_times_mean_free_path_1e-16_ohm_m2": 8.69, "lowest_plasma_frequency_eV": 8.19, "highest_plasma_frequency_eV": 9.27, "resistivity_times_mean_free_path_along_best_axis_1e-16_ohm_m2": 8.1, "resistivity_times_mean_free_path_along_worst_axis_1e-16_ohm_m2": 10.2}, "ground_state": {"method": "r²SCAN", "program": "dft", "energy_above_hull_meV_per_atom": 66, "magnetic_order": "none"}, "notes_on_the_results": {"notes": ["The plasma frequency is 9.27 eV in the ab plane and 8.19 along c, with a root mean square of 8.92. On their own k-mesh, these sums have 0.37 states per eV and atom at the Fermi level.", "The resistivity times λ is 8.10 × 10⁻¹⁶ Ω m² in the ab plane and 10.2 along c, with a harmonic mean of 8.69."]}, "run_times": {"this_property": ["r²SCAN single point with band energies, 2 runs (8 atoms, 256 k-points): 13 s (bands at 57 k-points) and 14 s (bands at 128 k-points) on 4 vCPUs (AMD EPYC).", "r²SCAN single point with band energies, 7 runs (8 atoms, 256 k-points): from 8 s (bands at 320 k-points) to 24 s (bands at 1,881 k-points) on 16 vCPUs (AMD EPYC), summing to 87 s.", "BoltzTraP2, band interpolation and Boltzmann transport, 5 runs (8 atoms, 10 bands): from 19 s (300 irreducible k-points) to 52 s (1,881 irreducible k-points) on 4 vCPUs (AMD EPYC), summing to 2.4 min.", "Together these used 34 vCPU-minutes."]}}